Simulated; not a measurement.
{"formula": "BiB3O6", "space_group": "P2_1/c", "property": "point defect", "of": {"defect": "interstitial H"}, "method": {"name": "HSE06 supercell at one k-point, with the atoms held where r²SCAN left them after a search in PBEsol, and corrected for its size", "program": "VASP 6.6.1, with our DFT code for the band gap and the permittivities, and pydefect 0.10.1 for the correction", "known_error": "Hydrogen's levels were 0.09 eV from measured ones on average in eight semiconductors, though in wide gaps it came out deep where a shallow state is also seen."}, "notes": ["Charges from +1 to −1 were calculated, in a supercell of 120 atoms whose images lie 8.5 Å apart. There, at one mean-value k-point, away from Γ, VASP relaxed eleven defect structures with PBEsol, and then, with r²SCAN, the best at each charge that the defect held. A relaxation stops, often at its first step in the second functional, once it is predicted to gain under 4 meV more in the first or 8 meV in the second, and that gain is counted. One that runs out of steps may have up to 50 meV left. The size correction (after Kumagai and Oba) uses a static permittivity of 11 to 26 by axis.", "Only its likeliest places were calculated, so a lower one may have been missed. Only the nearest neighbours are listed, so longer bonds may be left out.", "In such a compound of Bi, HSE06's gap may be too wide as well as too narrow, and the levels' depths err with it.", "The remaining notes are on the crystal's structure and ground state.", "With spin–orbit coupling a gap in r²SCAN is usually too narrow, so it needn't be nearer the real one than the gap without."], "caution": "Some of these results are doubtful; see the notes after them.", "values": {"host_band_gap_eV": 4.93, "stable_charges": [1, -1], "transition_levels": [{"charges": "+1/-1", "above_valence_band_eV": 3.86, "below_conduction_band_eV": 1.08}]}, "structure": {"cell": {"a": 4.263, "b": 11.713, "c": 7.278, "beta": 91.02}, "sites": [["Bi", "4e", 0.1609, 0.1149, 0.3695], ["B", "4e", 0.2, 0.0926, 0.8687], ["B", "4e", 0.3105, 0.6253, 0.4348], ["B", "4e", 0.319, 0.6614, 0.7941], ["O", "4e", 0.1481, 0.6266, 0.6173], ["O", "4e", 0.1929, 0.5296, 0.3215], ["O", "4e", 0.2117, 0.7223, 0.3246], ["O", "4e", 0.2288, 0.5795, 0.9389], ["O", "4e", 0.3441, 0.1581, 0.7258], ["O", "4e", 0.3559, 0.1162, 0.0411]], "relaxed_in": "r²SCAN", "starting_structure": "a calculated one from the Materials Project"}, "ground_state": {"method": "r²SCAN", "program": "our DFT code", "energy_above_hull_meV_per_atom": 0, "magnetic_order": "none"}, "notes_on_the_results": {"notes": ["VASP then ran HSE06 on three of the defect's structures and on the perfect cell, with the atoms held. Those are the states that were stable in r²SCAN or might become so, and the hybrid hasn't tested any other charge. The valence-band top is the perfect cell's highest level, moved by r²SCAN's step from its k-point to the true top, and the gap of 4.9 eV is HSE06's by our DFT code. These values leave out spin–orbit coupling, which narrows the ground state's gap by 0.54 eV.", "As the Fermi level rises through the gap, the defect's charge goes from +1 to −1. (+1/−1) lies 3.86 eV above the valence-band top and 1.08 eV below the conduction-band bottom. It takes more than one electron at once (negative U), and there the charge 0 lies 0.25 eV higher.", "Counting from the valence-band top, the study from r²SCAN's energies, in the same gap, has (+1/−1) at 3.82 eV.", "At a charge of +1, it has 1 O at 0.99 Å. At a charge of −1, it has 1 Bi at 1.75 Å and 1 O at 2.04 Å.", "Another form of this crystal is 4 meV per atom lower, so this one may be unstable to a distortion that this supercell can't hold.", "The remaining notes are on the crystal's structure and ground state.", "Without spin–orbit coupling, a wide gap in r²SCAN of an oxide of Bi is typically within about 10% of the measured edge of absorption."]}, "run_times": {"this_property": ["Our DFT code, r²SCAN single point (40 atoms, 24 k-points): 19 s on 4 vCPUs (AMD EPYC).", "Our DFT code, HSE06 single point with band energies (40 atoms, 20 k-points, bands at 4 k-points): 2.9 min on 16 vCPUs (AMD EPYC).", "Our DFT code, r²SCAN single point with band energies (40 atoms, 56 k-points, bands at 4 k-points): 15 s on 16 vCPUs (AMD EPYC).", "Our DFT code, r²SCAN DFPT Γ-point phonons, permittivity and Born charges with their ground state (40 atoms, 24 k-points, further k-points of its own for the field's response): 87 s on 16 vCPUs (AMD EPYC).", "pydefect, finite-size charge corrections, 14 runs: 2 to 3 s each on 4 vCPUs, summing to 33 s.", "Its runs, timed or not, include those on the perfect crystal, and the semilocal search for the defect's structures."]}}